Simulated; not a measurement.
{"film": "amorphous In–Ga oxide (In:Ga = 3:1)", "defect": "an added O₂ molecule", "series": "O₂ molecules in amorphous In–Ga oxide (In:Ga = 3:1), from site to site", "method": "Plane-wave PAW DFT in our DFT code, at the one k-point (¼, ¼, ¼) and at the film's own fixed lattice. r²SCAN found the structures, with the middle of a smooth cutoff at 330 eV in the searches and then at 540 eV. HSE06, DD-PBE0 and HISS are single points at those structures, at 510 eV. DD-PBE0 has 1/ε∞ = 0.255 of exact exchange, by the film's calculated ε∞, and HISS is a double range-separated hybrid. An even number of electrons was relaxed without spin, and then tested for a lower magnetic state in r²SCAN, but not in the hybrids. \"HSE06, relaxed\" is no single point, but has each structure converged again in HSE06. At each charge DFT relaxed starting structures about the site. Where a first round of those gave a form of the wanted sort, with an even number of electrons, a learned potential proposed more. The lowest form of that sort was taken, which needn't be the lowest in the cell. Where hops were searched, it then settled, step by step, into any lower minimum that it reaches with its charge kept, either over less than 0.2 eV or, if that minimum is no hop away, by a way no higher than its lowest hop. The film wasn't annealed about it. The two added O stay bonded: as a molecule at 0, a superoxide at −1 and a peroxide at −2. Unlike other even forms, the molecule was relaxed with spin, as a triplet, and has to keep at least 1.4 of its spin of 2 on its own atoms. Two separate added O may lie lower, and so may the charge −4, as two oxide ions. The first starts lay within about 3.5 Å of the chosen O, and were followed wherever they relaxed to. No dispersion correction was added, which would lower a molecule's energy in the film. Its turning and rattling are treated as harmonic vibrations, which is crude in a wide void. A formation energy has the Fermi level at the same method's conduction edge, counts O from ½O₂ at rest, and has Kumagai and Oba's correction for a charge's images. A level (q/q′) is the Fermi level at which those charges' lowest forms tie. Unless they say otherwise, levels are counted from the same method's conduction edge in the perfect cell, with its atoms at rest, so a positive one is in the band. The valence edge is that cell's highest filled level, and a level under it means that the holes would rather be in the band. Two charges' forms may lie at different places, and what is calculated from both then includes the energy of that move. The edges are from a 2×2×2 mesh through Γ. Electrons that spread over more than a quarter of the atoms are the band's, and give no value. Atoms' charges and spins, lengths and harmonic wavenumbers are r²SCAN's, the last with all but the defect's own atoms held. A free energy adds the ideal gases, those atoms' modes and an O₂'s spin states, less the chosen O's three modes for each O of the film that those atoms include or replace, and no other change in the film's vibrations or edges. To see whether the glass itself had relaxed, each of r²SCAN's forms was undone and relaxed, which can miss a gain. A form one hop away wasn't, and may include one. It's the end of a hop that was recorded, and others may end lower. In, Ga and Zn count as bonded to O, F or N within 2.65, 2.35 and 2.5 Å, and to Cl within 0.35 more. Two anions are bonded within 2.1 Å, or 2.3 with Cl. A metal's count of O leaves out an added O₂. Its bond to O is broken or made if it passes that length by 0.15 Å on both sides. Coordinates are in Å from the middle of the defect's anions, or from the O that has most of a lone hole, as are a form's distances to the chosen site and to other forms. The film's change leaves out any atom that is added or taken out, with its bonds.", "film's_making": "The film is modelled by 8 cubic, periodic and stoichiometric cells of 180 atoms, with no surface and no hydrogen of their own. A learned potential cooled each from a melt, at 10 K/ps from 1,900 to 700 K, at no pressure. r²SCAN relaxed the cells to zero pressure, though a cube keeps a shear stress of about 1 GPa, and aged them: it put a vacancy (neutral, and +2) or a proton at each O, or a hydride beside each metal atom, relaxed, undid that and relaxed again, and kept any form that was over 0.04 eV lower with no O–O or metal–metal bond. A wider search can still find lower ones. A sputtered or ALD film isn't made so, and its structure may differ.", "known_errors": "At 30 sites of ten such defects in three compositions, r²SCAN's search was repeated with up to twice the starts and other random shakes. Of their 55 forms, 51 kept their energy within 0.05 eV. The other four differed by 0.3 to 0.5 eV (20 to 35% of r²SCAN's mean gap), two each way, so a search can miss a lower form. In cells four times as large, relaxed again in r²SCAN at the lower cutoff and with no new search, 55 formation energies moved by 0.13 eV, and 39 levels by 0.12 (root mean squares; both about 9% of that gap). Those of charged added O, of two holes and of two trapped electrons moved by up to 0.5. At the same structures, 16 r²SCAN levels differed in VASP by 0.04 eV, and 47 formation energies by 0.08 (root mean squares; 3 and 6% of that gap). From each method's conduction edge, 27 two-electron levels of added O, and of N, F or Cl in an O's place, lay on average 0.60 eV higher in r²SCAN than in the RPA with G₀W₀'s edge, and 0.42 higher in HSE06 (20 and 14% of G₀W₀'s gap). DD-PBE0's and HISS's differed from the RPA's by 2 and 4% of it (root mean squares).", "lab_check": "No energy or level of this defect in an amorphous film was compared with a measurement, so those and their trends with composition are unchecked. We found no sound measured energy of a peroxide of In, Ga or Zn. In crystals, the enthalpies of making Li₂O₂, SrO₂ and BaO₂ from their metals' oxides and O₂ were compared with measured ones, at 298 K and with r²SCAN's harmonic modes. HSE06's were too high by 0.29 eV for each added O (a root mean square; 49% of their size), which misses our bar of 0.2 eV, DD-PBE0's by 49%, HISS's by 41% and r²SCAN's by 27%. HSE06's changes between metals were off by 17% of the measured changes, within our bar of 50%. HSE06's gap of amorphous InGaZnO₄ is 21% under measured ones, and DD-PBE0's and HISS's are 8 to 9% over.", "cell": {"atoms": "In54 Ga18 O108", "side_Å": 13.25, "film's_density_g/cm³": 6.51}, "site": "cell 8, site 117, an O that was chosen beside its cell's widest void", "cell's_gap_eV": {"r²SCAN": 1.32, "HSE06": 2.29, "DD-PBE0": 3.03, "HISS": 3.22, "HSE06, relaxed": 2.32}, "calculated_static_permittivity_in_the_correction": 15.0, "charges": [{"charge": "0", "starting_structures": "25, of which 8 shared their charge with a band, or had another spin on the molecule", "it_is": "a triplet O₂ molecule", "bonds": ["O–O at 1.219 Å"], "its_anions": [{"atom": "O", "its_metals_(and_how_many_O_each_has)": "In at 2.57 Å (5 O)", "Bader_charge_e": -0.06, "spin": 0.9}, {"atom": "O", "its_metals_(and_how_many_O_each_has)": "In at 2.47 Å (5 O)", "Bader_charge_e": -0.13, "spin": 0.82}], "from_the_chosen_site_Å": 2.47, "film's_change": {"furthest_move": "O by 0.40 Å", "bonds_broken": "1 Ga–O"}, "atoms_within_3.5_Å_xyz": "O -0.18 -0.12 -0.57; O 0.18 0.12 0.57; O -2.48 0.07 0.48; O 0.54 2.52 -0.30; O 0.96 -2.39 -0.37; In 2.18 -0.92 -1.19; In -1.55 0.07 2.33; Ga 2.14 1.84 0.65; O 2.86 0.14 0.51; O -1.52 1.10 -2.33; O 0.31 -0.15 3.17; Ga -0.59 -2.85 -1.30; In 0.32 2.13 -2.55; O 2.30 1.00 -2.22; O -1.87 -1.80 -2.25", "its_own_atoms'_wavenumbers_cm⁻¹": [1453, 286, 252, 189, 147, 114], "formation_energy_eV": {"r²SCAN": 1.23, "HSE06": 1.72, "DD-PBE0": 1.7, "HISS": 1.61, "HSE06, relaxed": 1.68}, "to_add_for_a_free_energy_eV": {"against": "0.2 bar of O₂", "100 °C": 0.66, "250 °C": 0.91}}, {"charge": "−1", "starting_structures": "14, of which 2 shared their charge with a band, or had another spin on the molecule", "it_is": "a superoxide ion", "bonds": ["O–O at 1.324 Å"], "its_anions": [{"atom": "O", "its_metals_(and_how_many_O_each_has)": "In at 2.28 Å (5 O)", "Bader_charge_e": -0.36, "spin": 0.49}, {"atom": "O", "its_metals_(and_how_many_O_each_has)": "Ga at 2.20 Å (4 O), In at 2.28 Å (5 O)", "Bader_charge_e": -0.45, "spin": 0.4}], "from_the_chosen_site_Å": 2.3, "film's_change": {"furthest_move": "O by 0.46 Å", "bonds_broken": "1 Ga–O"}, "its_own_atoms'_wavenumbers_cm⁻¹": [1169, 448, 341, 269, 240, 185], "highest_filled_Kohn–Sham_level,_where_it's_over_the_valence_edge_and_lies_at_the_defect,_from_the_conduction_edge_eV": {"r²SCAN": -0.63, "HSE06": -1.76, "DD-PBE0": -2.52, "HISS": -2.82, "HSE06, relaxed": -1.68}, "formation_energy_eV": {"r²SCAN": 0.74, "HSE06": 0.96, "DD-PBE0": 0.62, "HISS": 0.31, "HSE06, relaxed": 0.92}, "of_which_the_images'_correction_in_r²SCAN_eV": 0.09, "to_add_for_a_free_energy_eV": {"against": "0.2 bar of O₂", "100 °C": 0.73}}, {"charge": "−2", "starting_structures": "40", "it_is": "a peroxide ion", "bonds": ["O–O at 1.487 Å"], "its_anions": [{"atom": "O", "its_metals_(and_how_many_O_each_has)": "Ga at 1.91 Å (3 O), In at 2.41 Å (5 O)", "Bader_charge_e": -0.73}, {"atom": "O", "its_metals_(and_how_many_O_each_has)": "In at 2.21 Å (5 O), In at 2.24 Å (5 O)", "Bader_charge_e": -0.7}], "from_the_chosen_site_Å": 1.18, "film's_change": {"furthest_move": "O by 1.78 Å", "move_over_0.5_Å": "4 O", "bonds_broken": "2 In–O and 2 Ga–O", "bonds_made": "2 In–O and 1 Ga–O"}, "atoms_within_3.5_Å_xyz": "O -0.12 0.26 0.69; O 0.12 -0.26 -0.68; Ga 1.72 0.48 1.17; In -0.56 0.99 -2.37; In 1.49 -2.03 -0.79; O -1.05 2.36 -0.86; O 2.43 -1.17 0.94; In -1.61 2.09 1.18; O 2.37 1.77 -0.03; O -2.84 -1.20 0.62; O -2.38 -0.05 -2.26; In -1.95 -1.16 2.44; O 1.51 1.12 2.84; O 2.71 -0.70 -1.99; O 0.23 -3.44 0.08; In 0.82 3.33 -0.50", "its_own_atoms'_wavenumbers_cm⁻¹": [864, 525, 463, 274, 244, 174], "highest_filled_Kohn–Sham_level,_where_it's_over_the_valence_edge_and_lies_at_the_defect,_from_the_conduction_edge_eV": {"r²SCAN": -0.91, "HSE06, relaxed": -1.92}, "formation_energy_eV": {"r²SCAN": 0.34, "HSE06": 0.45, "DD-PBE0": -0.22, "HISS": -0.64, "HSE06, relaxed": 0.37}, "of_which_the_images'_correction_in_r²SCAN_eV": 0.29, "to_add_for_a_free_energy_eV": {"against": "0.2 bar of O₂", "100 °C": 0.75}}], "between_the_charges'_forms_in_r²SCAN_Å": {"0 and −1": 0.3, "0 and −2": 1.4, "−1 and −2": 1.2}, "levels_from_the_conduction_edge_eV": {"(0/−2)": {"r²SCAN": -0.44, "HSE06": -0.63, "DD-PBE0": -0.96, "HISS": -1.13, "HSE06, relaxed": -0.66}, "(0/−1)": {"r²SCAN": -0.49, "HSE06": -0.75, "DD-PBE0": -1.08, "HISS": -1.3, "HSE06, relaxed": -0.76}, "(−1/−2)": {"r²SCAN": -0.4, "HSE06": -0.51, "DD-PBE0": -0.84, "HISS": -0.95, "HSE06, relaxed": -0.55}}, "correlation_energy_U,_the_second_electron's_level_less_the_first's_eV": {"r²SCAN": 0.08, "HSE06": 0.24, "DD-PBE0": 0.24, "HISS": 0.35, "HSE06, relaxed": 0.22}, "stablest_of_these_charges_at_the_conduction_edge,_before_any_hop": {"r²SCAN": "−2", "HSE06": "−2", "DD-PBE0": "−2", "HISS": "−2", "HSE06, relaxed": "−2"}, "those_methods_agree_on_it": true, "note_on_the_runs": "A run of rough relaxations has up to four, with the time of all and the steps of the longest.", "run_times": ["rough r²SCAN relaxations of a search, in our DFT code, 8 runs (180 to 182 atoms): 46 to 2,239 s each on 8 vCPUs (AMD EPYC, AMD EPYC 9755, Intel Xeon).", "rough r²SCAN relaxations of a search, in our DFT code, 28 runs (180 to 182 atoms): 116 to 1,734 s each on 4 vCPUs (AMD EPYC, Intel Xeon).", "relaxations with a learned potential, and not DFT, 2 runs (182 atoms): 8 to 10 s each on one shared H100.", "r²SCAN relaxation and single point, in our DFT code (182 atoms): 572 s on 16 vCPUs (AMD EPYC).", "single points in HSE06, DD-PBE0, HISS, with the search for lower states, in our DFT code, 4 runs (180 to 182 atoms): 38 to 252 s each on one H100.", "HSE06 relaxation and single point, in our DFT code, 4 runs (180 to 182 atoms): 27 to 65 s each on one H100.", "r²SCAN force constants by finite differences, in our DFT code, 4 runs (180 to 182 atoms): 359 to 1,684 s each on 8 vCPUs (AMD EPYC, AMD EPYC 9755, Intel Xeon).", "r²SCAN relaxation and single point, in our DFT code, 3 runs (180 to 182 atoms): 222 to 402 s each on 8 vCPUs (AMD EPYC).", "the molecule O₂ in each method, in our DFT code (2 atoms): 43 s on one H200.", "single points in r²SCAN, HSE06, DD-PBE0, HISS, with the search for lower states, in our DFT code (180 atoms): 147 s on one H100.", "single points in HSE06, with the search for lower states, in our DFT code (180 atoms): 44 s on one H100."]}